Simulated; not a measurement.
{"formula": "BaCo2B2", "space_group": "I4/mmm", "property": "electric field gradients and quadrupole couplings", "method": {"name": "r²SCAN", "program": "dft", "known_error": "In our tests on 74 crystals, 83 quadrupole couplings of various elements lay typically 10% from the measured ones, and within 25% four times in five, though small ones can be far off."}, "notes": ["The gradients are for atoms at rest. Vzz is the tensor's principal value of largest size. A coupling is the size of eQVzz/h, for the isotope's tabulated quadrupole moment Q (Stone, IAEA, INDC(NDS)-0833, 2021).", "The remaining notes are on the crystal's structure and ground state.", "r²SCAN puts the magnetic metals Cr, Fe and Co too low in energy beside many of their compounds, so one that has been made can seem unstable, most of all where that element is among its competing phases."], "caution": "Some of these results are doubtful; see the notes after them.", "structure": {"cell": {"a": 3.624, "c": 11.366}, "sites": [["Ba", "2a", 0, 0, 0], ["Co", "4d", 0, 0.5, 0.25], ["B", "4e", 0, 0, 0.3138]], "relaxed_in": "r²SCAN", "starting_structure": "a calculated one from the Alexandria database"}, "values": {"sites": {"Ba": {"Vzz_1e21_V_per_m2": -27.4, "asymmetry": 0.0, "isotope": "137Ba", "quadrupole_coupling_size_MHz": 156, "highest_NQR_line_MHz": 78.2}, "Co": {"Vzz_1e21_V_per_m2": 2.01, "asymmetry": 0.0, "isotope": "59Co", "quadrupole_coupling_size_MHz": 20.4, "highest_NQR_line_MHz": 4.36}, "B": {"Vzz_1e21_V_per_m2": 1.1, "asymmetry": 0.0, "Vzz_axis": "along c", "isotope": "11B", "quadrupole_coupling_size_MHz": 1.08, "highest_NQR_line_MHz": 0.541}}}, "ground_state": {"method": "r²SCAN", "program": "dft", "energy_above_hull_meV_per_atom": 12, "magnetic_order": "none"}, "notes_on_the_results": {"notes": ["By Löwdin's projections, B's p orbital along the axis of Vzz holds 0.80 electrons, and the two across it 0.89 each on average. These counts move charge from anions to cations, so they compare only between sites with like neighbours, and to about 0.03 electron. In our tests an imbalance of under 0.2 electron followed the gradient poorly.", "At Ba and Co, a coarser mesh of k-points may change the gradient by up to a quarter, or by 0.04 × 10²¹ V/m² where it is small."]}, "run_times": {"this_property": ["r²SCAN single point with electric field gradients (5 atoms, 6,561 k-points): 9 s on 16 vCPUs (AMD EPYC).", "r²SCAN single point with electric field gradients (5 atoms, 2,700 k-points): 17 s on 4 vCPUs (AMD EPYC).", "r²SCAN single point (5 atoms, 1,200 k-points): 11 s on 4 vCPUs (AMD EPYC).", "Together these used 4.3 vCPU-minutes."]}}